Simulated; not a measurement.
{"film": "amorphous InGaZnO₄", "defect": "one added H", "method": "Plane-wave PAW DFT in VASP 6.6.1, with the potentials In_d, Ga_d_GW, Zn, O and H, at 450 eV, in a periodic amorphous cell of about 72 metal atoms, made self-consistent at the one k-point (¼, ¼, ¼). Each run begins with a rough one in PBEsol, which in a charged cell gives a BRMIX warning, as it starts from neutral atoms. Every run is a single point at a structure that r²SCAN relaxed in our DFT code, in a cell that a learned potential had quenched. A defect's structure is a minimum from a search about one site. It needn't be the lowest there, nor its charge the stable one. The cell has one defect for about 100 O, and a uniform background cancels any charge. Its O are matched to the perfect film's by the least movement, which also names any vacant site, and a distance from the defect is from the nearest of that site and its H. The O K edge is the absorption of X-rays by one O's 1s electron, in the dipole approximation, as the mean of three polarisations. The cell is made self-consistent, without spin, with a whole 1s electron or half of one taken from that O and from the cell, in the meta-GGA r²SCAN or LAK. With that density held, the empty levels are found at four special k-points. A line's energy is its level, plus the cost in total energy of the whole hole in the same functional, plus one constant for each method, which puts crystalline ZnO's highest peak at 537.6 eV, the median of seven published spectra, which span 1.1 eV. Lines are Gaussians, 1 eV wide at half height, and there are no vibrations or excitations of a second electron. Everything is for 528 to 548 eV. The edge is where the cross-section first reaches 0.25 Mb, the mean energy is weighted by it, and a peak is a maximum that stands out by 3% of the highest. An initial-state shift is the depth of r²SCAN's 1s level with no hole, less the mean in the perfect cell. For that, the levels of the half of the atoms that lie furthest from the defect are aligned with the perfect cell's. The O is the hydroxyl's, or at a vacancy the one within 4 Å whose level the vacancy changes most, up or down. It's compared with the O at the same site of the perfect film. A film's spectrum would be the mean over all its O. The initial-state shifts aren't corrected for the charged defect's periodic images or background. In, Ga and Zn count as bonded to O within 2.65, 2.35 and 2.5 Å, and to H within 2.45, 2.2 and 2.25, and H to O within 1.3.", "film's_making": "The film is modelled by 8 cubic, periodic and stoichiometric cells of 168 atoms, with no surface and no hydrogen of their own. A learned potential cooled each from a melt, at 10 K/ps from 1,900 to 700 K, at no pressure. r²SCAN relaxed the cells to zero pressure, though a cube keeps a shear stress of about 1 GPa, and aged them: it put a vacancy (neutral, and +2) or a proton at each O, or a hydride beside each metal atom, relaxed, undid that and relaxed again, and kept any form that was over 0.04 eV lower with no O–O or metal–metal bond. A wider search can still find lower ones. A sputtered or ALD film isn't made so, and its structure may differ.", "known_errors": "At three sites in r²SCAN with a whole hole, a 3×3×3 mesh in place of the four k-points changed the cross-section by 1% on average, and moved the edge and peaks by at most 0.1 eV, though a faint peak can come or go. No larger cell was tried, and no second code has repeated a spectrum.", "lab_check": "Six measured peaks of crystalline β-Ga₂O₃, In₂O₃ and Mg(OH)₂ were compared with our nearest ones. On the scale that we had fixed beforehand, from the highest peaks of ZnO and MgO, r²SCAN's with a whole hole were 1.0 eV off on average, or 30% of the peaks' spacing, which misses our bar of 15%. That matched different peaks of MgO, so after seeing the spectra we set the scale here on ZnO alone. On it the miss is 0.5 eV (15%) with a whole hole in either functional, which is no fresh test. Half a hole does as well on the oxides, but gives no separate first peak in the hydroxide. The heights weren't checked, and we found no measured spectrum of a film like these or of a defect.", "series": "O K edges: added H atoms in amorphous InGaZnO₄", "cell": {"name": "cell 4, site 122, from a later search", "atoms_with_no_defect": "In24 Ga24 Zn24 O96", "side_Å": 12.96, "film's_density_g/cm³": 5.84}, "charge": "+1", "hydrogen_is": "a hydroxyl", "atoms_within_4_Å_of_the_defect_or_described_below,_by_their_numbers_in_this_cell,_xyz_in_Å": "H 168: 0.00 0.00 0.00; O 89: 0.37 -0.73 -0.52; O 87: -2.37 -0.46 0.07; In 2: -1.48 -0.47 -1.93; Zn 54: 0.38 -2.35 0.76; Zn 69: 2.07 -0.09 -1.44; O 156: -1.31 1.53 -1.60; O 102: 1.52 1.86 1.36; Ga 24: 2.43 0.21 1.46; O 99: 1.29 -0.89 2.40; Zn 68: -0.63 -0.66 2.94; In 9: -2.81 1.29 1.08; O 104: 2.06 1.82 -1.79; O 149: -1.21 -2.30 2.03; O 116: -1.51 1.03 2.76; O 76: 3.28 -0.63 0.07; Zn 49: -0.28 2.53 2.18; O 127: -1.63 3.01 1.01; Zn 52: 1.88 3.06 -0.14; In 16: -2.61 -2.50 0.36; Ga 46: -0.31 2.87 -2.27; O 84: -0.41 -3.74 -0.60; O 131: -2.40 -2.46 -1.78; O 96: 1.98 -0.97 -3.25; O 91: -0.67 -1.16 -3.75", "O": "atom 89", "is": "a hydroxyl's O", "neighbours_(and_how_many_O_each_metal_has)": "Zn at 2.03 Å (4 O), Zn at 2.07 Å (5 O), In at 2.35 Å (6 O); H at 0.970 Å", "from_the_defect_Å": 0.97, "in_the_perfect_film": "Zn at 1.89 Å (4 O), Zn at 1.91 Å (4 O), In at 2.11 Å (6 O)", "moved_from_there_Å": 0.11, "initial-state_shift_in_r²SCAN_eV": 1.44, "of_which_the_change_from_the_perfect_film_eV": 2.0, "absorption_in_the_perfect_film": {"cross-section_in_Mb_at_every_0.5_eV_from_528_eV": {"r²SCAN, whole hole": "0.00 0.00 0.00 0.00 0.01 0.03 0.10 0.24 0.39 0.48 0.59 0.77 0.90 0.92 0.92 0.96 1.01 0.87 0.73 0.70 0.60 0.54 0.57 0.56 0.53 0.53 0.50 0.41 0.35 0.32 0.28 0.28 0.32 0.31 0.28 0.28 0.29 0.31 0.33 0.34 0.32", "r²SCAN, half a hole": "0.00 0.00 0.00 0.01 0.03 0.08 0.17 0.28 0.35 0.42 0.55 0.68 0.79 0.86 0.96 1.14 1.13 1.01 1.01 0.92 0.76 0.74 0.71 0.68 0.71 0.76 0.68 0.55 0.45 0.37 0.34 0.36 0.38 0.34 0.33 0.32 0.33 0.35 0.37 0.35 0.33", "LAK, whole hole": "0.00 0.00 0.00 0.00 0.01 0.03 0.11 0.25 0.38 0.46 0.59 0.80 0.94 0.94 0.91 0.94 0.96 0.82 0.69 0.66 0.58 0.52 0.54 0.53 0.51 0.51 0.49 0.40 0.34 0.31 0.27 0.26 0.30 0.30 0.27 0.27 0.28 0.31 0.32 0.33 0.31"}, "peaks_in_eV_(and_Mb)": {"r²SCAN, whole hole": "535.9 (1.01), 539.1 (0.57), 544.2 (0.32)", "r²SCAN, half a hole": "535.7 (1.17), 540.4 (0.76), 543.8 (0.38), 547.0 (0.37)", "LAK, whole hole": "534.2 (0.95), 535.8 (0.97), 544.2 (0.31)"}, "edge_eV": {"r²SCAN, whole hole": 531.54, "r²SCAN, half a hole": 531.36, "LAK, whole hole": 531.5}, "mean_energy_eV": {"r²SCAN, whole hole": 538.2, "r²SCAN, half a hole": 538.41, "LAK, whole hole": 538.13}}, "absorption_with_the_defect": {"cross-section_in_Mb_at_every_0.5_eV_from_528_eV": {"r²SCAN, whole hole": "0.00 0.00 0.00 0.00 0.00 0.00 0.00 0.00 0.00 0.03 0.09 0.20 0.41 0.75 1.13 1.44 1.57 1.48 1.15 0.84 0.75 0.79 0.72 0.68 0.79 0.77 0.67 0.59 0.52 0.42 0.34 0.33 0.32 0.30 0.28 0.27 0.28 0.33 0.36 0.36 0.36", "r²SCAN, half a hole": "0.00 0.00 0.00 0.00 0.00 0.00 0.00 0.00 0.00 0.02 0.06 0.15 0.27 0.39 0.57 0.86 1.20 1.42 1.39 1.21 1.11 0.95 0.85 0.96 1.01 0.97 0.97 0.90 0.78 0.61 0.53 0.47 0.41 0.36 0.33 0.31 0.35 0.39 0.40 0.40 0.40", "LAK, whole hole": "0.00 0.00 0.00 0.00 0.00 0.00 0.00 0.00 0.00 0.04 0.13 0.23 0.43 0.79 1.18 1.41 1.51 1.45 1.14 0.82 0.73 0.76 0.70 0.64 0.73 0.76 0.65 0.57 0.51 0.42 0.34 0.32 0.32 0.29 0.28 0.27 0.26 0.31 0.35 0.35 0.35"}, "peaks_in_eV_(and_Mb)": {"r²SCAN, whole hole": "536.1 (1.57), 540.2 (0.80)", "r²SCAN, half a hole": "536.7 (1.44), 539.9 (1.01)", "LAK, whole hole": "536.1 (1.51), 540.3 (0.77)"}, "edge_eV": {"r²SCAN, whole hole": 533.66, "r²SCAN, half a hole": 533.91, "LAK, whole hole": 533.56}, "mean_energy_eV": {"r²SCAN, whole hole": 539.0, "r²SCAN, half a hole": 539.7, "LAK, whole hole": 538.92}}, "change_from_the_perfect_film_eV": {"edge": {"r²SCAN, whole hole": 2.13, "r²SCAN, half a hole": 2.55, "LAK, whole hole": 2.06}, "mean energy": {"r²SCAN, whole hole": 0.8, "r²SCAN, half a hole": 1.29, "LAK, whole hole": 0.8}}, "run_times": ["r²SCAN ground state, with core levels and field gradients, in VASP, 2 runs (168 to 169 atoms): 669 to 1,881 s each on 16 vCPUs (AMD EPYC, Intel Xeon).", "r²SCAN single point with a core hole, and its absorption at that density, in VASP, 2 runs (168 to 169 atoms): 1,640 to 1,986 s each on 16 vCPUs (AMD EPYC, Intel Xeon).", "r²SCAN single point with half a core hole, and its absorption at that density, in VASP, 2 runs (168 to 169 atoms): 2,155 to 3,301 s each on 16 vCPUs (AMD EPYC).", "LAK single point with a core hole, and its absorption at that density, in VASP, 2 runs (168 to 169 atoms): 2,330 to 3,134 s each on 16 vCPUs (AMD EPYC, Intel Xeon).", "LAK ground state, with core levels and field gradients, in VASP, 2 runs (168 to 169 atoms): 702 to 911 s each on 16 vCPUs (AMD EPYC)."]}